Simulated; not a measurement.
{"formula": "TlPbFe2I8", "space_group": "P1", "property": "altermagnetism and spin splitting", "method": {"name": "r²SCAN+U+rVV10 (U = 2.5 eV on Fe)", "program": "dft", "known_error": "Its classing of a given order agreed with a second analysis for all 137 antiferromagnets in our tests, so it is as sure as the calculated order and structure."}, "notes": ["In the calculated order, spins are parallel out to 6.82 Å, and opposed in all of the Fe1–Fe2 pairs at 6.92 Å and in none of the Fe1–Fe1 pairs at 7.14 Å. An element's sites are numbered as they come in the structure. The real crystal's pattern can be another.", "The values leave out spin–orbit coupling.", "The remaining notes are on the crystal's structure and ground state.", "In our tests on five chlorides and bromides, the gap in r²SCAN with a U was up to 1.5 eV too narrow.", "r²SCAN+U+rVV10 can choose the wrong magnetic order, or give one to a crystal that really has none.", "With a U, an order of the d orbitals can distort a crystal far more than it really does."], "structure": {"cell": {"a": 7.142, "b": 7.183, "c": 10.362, "alpha": 86.39, "beta": 85.71, "gamma": 70.7}, "sites": [["Tl", "1a", 0, 0, 0], ["Pb", "1a", 0.1323, 0.8987, 0.5217], ["Fe", "1a", 0.5015, 0.3176, 0.2722], ["Fe", "1a", 0.745, 0.5569, 0.7389], ["I", "1a", 0.3449, 0.695, 0.7743], ["I", "1a", 0.3474, 0.2442, 0.4924], ["I", "1a", 0.3544, 0.6948, 0.2356], ["I", "1a", 0.4613, 0.1609, 0.0677], ["I", "1a", 0.8078, 0.166, 0.7111], ["I", "1a", 0.8094, 0.6978, 0.5031], ["I", "1a", 0.8793, 0.2253, 0.2978], ["I", "1a", 0.8795, 0.5688, 0.9632]], "relaxed_in": "r²SCAN+U+rVV10 (U = 2.5 eV on Fe)", "starting_structure": "a calculated one from the Alexandria database"}, "values": {"is_altermagnet": false, "largest_spin_moment_within_a_sphere_μB": 3.81}, "ground_state": {"method": "r²SCAN+U+rVV10", "program": "dft", "energy_above_hull_meV_per_atom": 88, "magnetic_order": "antiferromagnetic"}, "notes_on_the_results": {"notes": ["It isn't an altermagnet, since a translation takes one spin's atoms to the other's, which makes the two spins' bands the same at every k-point. None of the orders that were searched is one.", "The remaining notes are on the crystal's structure and ground state.", "The crystal's relaxation began in space group C2/m with 12 atoms in the primitive cell, and didn't keep that symmetry."]}}